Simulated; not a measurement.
{"formula": "Ba2La2CoW2O12", "space_group": "R-3m", "property": "effective masses", "method": {"name": "r²SCAN+U without spin–orbit coupling or phonons, as the bare bands' conductivity masses, averaged over each edge's carriers at 300 K", "program": "The DFT code and BoltzTraP2 26.3.1"}, "notes": ["A carrier's mass is the harmonic mean over directions.", "The distance to the next band is the least at one k-point, among the states within 0.1 eV of the edge.", "A density-of-states mass is that of one band with both spins which would hold as many carriers.", "Spin–orbit coupling on its heavy atoms can change the masses markedly.", "The moments are held in their order, which a real crystal may have lost at 300 K. Another order, even of nearly the same energy, can halve or double a heavy mass.", "Values are capped at 50 mₑ. A heavier mass is only rough, and the interpolation's noise can make it far too light.", "These masses can depend strongly on the U, and with the same U two codes differed by a quarter in one of our tests. Real carriers in such a crystal may hop as small polarons, which are left out.", "Coordinates of k are in the reciprocal axes of the conventional cell.", "The remaining notes are on the crystal's structure and ground state.", "In our tests on oxides, the gap in r²SCAN with a U missed measured ones by 0.5 eV on average, and was about as often too wide as too narrow.", "r²SCAN+U can choose the wrong magnetic order, or give one to a crystal that really has none."], "caution": "Some of these results are doubtful; see the notes after them.", "values": {"electron_mass_mₑ": 2.1, "electron_masses_by_direction_mₑ": {"in the ab plane": 1.4, "along c": 28}, "electron_density_of_states_mass_mₑ": 1.5, "effective_density_of_conduction_states_at_300_K_per_cm3": 4.6e+19, "conduction_bottom_at": "zone-boundary point k = (0, 0, 1.5)", "distance_to_the_next_conduction_band_of_its_spin_eV": 0.19, "distance_to_the_conduction_bottom_of_the_other_spin_eV": 0.14, "hole_mass_mₑ": 3.6, "hole_masses_by_direction_mₑ": {"in the ab plane": 2.4, "along c": "over 50"}, "hole_density_of_states_mass_mₑ": 6.2, "effective_density_of_valence_states_at_300_K_per_cm3": 3.8e+20, "valence_top_at": "zone-boundary point k = (0.5, 0, 0.5)", "distance_to_the_next_valence_band_of_its_spin_eV": 0.13, "distance_to_the_valence_top_of_the_other_spin_eV": 0.33}, "structure": {"cell": {"a": 5.669, "c": 27.461}, "sites": [["Ba", "6c", 0, 0, 0.1334], ["La", "6c", 0, 0, 0.294], ["Co", "3a", 0, 0, 0], ["W", "6c", 0, 0, 0.4191], ["O", "18h", 0.1543, 0.8457, 0.6281], ["O", "18h", 0.1677, 0.8323, 0.2157]], "relaxed_in": "r²SCAN+U (U = 2.3 eV on Co and 3 eV on W)", "starting_structure": "a calculated one from the Open Quantum Materials Database"}, "ground_state": {"method": "r²SCAN+U", "program": "dft", "energy_above_hull_meV_per_atom": 25, "magnetic_order": "ferromagnetic", "kind_of_order_is_decided_in_this_method": false}, "notes_on_the_results": {"notes": ["Holes, whose edge lies at the zone-boundary point k = (0.5, 0, 0.5): 2.40 mₑ in the ab plane and 940 along c, with a harmonic mean of 3.60. Their density-of-states mass, that of one band with both spins which would hold as many carriers as all their valleys do, is 6.17 mₑ. At the edge's own wavevector, the next band of its spin lies 0.43 eV lower. Among the states within 0.1 eV of the edge, that vertical distance falls to about 0.13 eV. The other spin's edge lies about 0.33 eV lower.", "The remaining notes are on the crystal's structure and ground state.", "The magnetic order is undecided, since the lowest states are too close to rank with confidence."], "on_the_method": {"known_error": "We have no test on magnets or on bands as narrow as its holes', whose masses depend strongly on the functional and the U, and whose real carriers often hop as small polarons."}}, "run_times": {"this_property": ["r²SCAN+U single point with band energies, 5 runs (19 atoms, 196 k-points, spin-polarised): from 18 s (bands at 32 k-points) to 56 s (bands at 320 k-points) on 16 vCPUs (AMD EPYC), summing to 3.2 min.", "BoltzTraP2, band interpolation and Boltzmann transport (19 atoms, 16 bands, 241 irreducible k-points): 9 s on 4 vCPUs (AMD EPYC).", "Together these used 52 vCPU-minutes."]}}